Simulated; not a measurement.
{"formula": "Pt9CuSb2", "space_group": "P4/mmm", "property": "optical response and colour of a metal", "method": {"name": "r²SCAN", "program": "dft", "known_error": "In our tests on 21 metals, its reflectance near 633 nm missed the measured one by 4 percentage points in the median, but by 19 to 28 in copper, TiN and AuAl₂, and in an earlier test by 38 in VN."}, "notes": ["The spectrum is that of independent particles, without local fields or spin–orbit coupling. The free electrons' damping isn't calculated, but taken as 0.1 eV. The transitions between bands are smeared by 0.1 eV, and their lifetimes, which would smooth peaks and dips, are left out.", "A reflectance is a flat surface's at normal incidence, and the colour is that of its mirror reflection in daylight. They and ε are means over polarisations. The film is free-standing and has that mean ε, and the sunlight is AM1.5G. The sphere is far smaller than the wavelength, and a value for a range is a mean over photon energy.", "The lowest plasmon is taken as the first energy at which ε₁ rises through zero with an ε₂ under 2, or under 5 if that zero is sharp. The strongest peak of energy loss can lie far higher. Over 8 eV ε₁ often grazes zero, so the plasmon can be many eV wide, and another zero could have counted. Its energy hasn't been tested against measurement."], "values": {"unscreened_plasma_energy_of_free_electrons_eV": 2.47, "least_unscreened_plasma_energy_over_polarisations_eV": 2.17, "polarisation_of_plasmon_and_onset": "across c", "lowest_plasmon_eV": 19.83, "interband_onset_eV": null, "reflectance_percent": {"450 nm": 62, "550 nm": 62, "633 nm": 63, "650 nm": 63}, "permittivity_at_633_nm": {"ε1": 0.5, "ε2": 39}, "interband_ε2": {"0.5 eV": 34, "0.75 eV": 37, "1 eV": 43, "1.25 eV": 46, "1.5 eV": 44, "2 eV": 37, "3 eV": 20, "5 eV": 6.7}, "colour_CIELAB": {"L*": 83, "a*": 1, "b*": 0, "C*": 1}, "sunlight_absorbed_by_an_opaque_piece_percent": 38, "daylight_through_a_10_nm_film_percent": 13, "width_of_hyperbolic_range_eV": 0.0, "absorption_of_a_small_sphere_in_water_um2_per_um3": {"400 to 700 nm": 9.6, "700 to 1350 nm": 2.5}, "mean_interband_ε2_from_800_to_2500_nm": 41}, "structure": {"cell": {"a": 3.989, "c": 11.984}, "sites": [["Pt", "1a", 0, 0, 0], ["Pt", "2e", 0, 0.5, 0.5], ["Pt", "2g", 0, 0, 0.3349], ["Pt", "4i", 0, 0.5, 0.156], ["Cu", "1c", 0.5, 0.5, 0], ["Sb", "2h", 0.5, 0.5, 0.3151]], "relaxed_in": "r²SCAN", "starting_structure": "a calculated one from the Alexandria database"}, "ground_state": {"method": "r²SCAN", "program": "dft", "energy_above_hull_meV_per_atom": 48, "magnetic_order": "none"}, "notes_on_the_results": {"notes": ["The free electrons' plasma energy is 2.47 eV (2.6 across c and 2.2 along c). The plasmon is given for light polarised across c, where the crystal conducts best. That polarisation's ε₁ first rises through zero at 0.32 eV, but with an ε₂ of 49 that is too damped to count as a plasmon. The lowest zero that is sharp, or has little loss, is the plasmon at 19.83 eV.", "Up to 8 eV, the mean ε₂ of the transitions between bands has a local peak of 47 at 1.2 eV. For light polarised across c, the ε₂ of the transitions between bands is already over 1 at 0.3 eV, the lowest energy that is looked at, so no onset is given. A clear window, in which it stays under 1 just above the plasmon, is looked for only where the plasmon lies under 5 eV.", "At 633 nm, by axis, ε is 3.7 + 37i across c and −6.0 + 43i along c. Depending on the polarisation, it reflects 61% across c and 67% along c, a contrast of 6 points.", "The absorption of a small sphere of it in water has no strong, clear peak between 0.5 and 5 eV, but rises to 71 μm² per μm³ by 5 eV. The sphere's plasmon needs ε₁ near −3.5 and a small ε₂.", "From 1.85 eV to 2.24 eV, ε₁ is negative for one polarisation and positive for another, and that is the widest of several such stretches. But to count as hyperbolic it has to be larger in size than ε₂ in both, and no such range is 0.05 eV wide. Within that stretch it comes nearest at 1.94 eV, where ε is 4.3 + 36i across c and −5.3 + 45i along c."]}, "run_times": {"this_property": ["r²SCAN single point with independent-particle optics (12 atoms, 324 k-points, 162-point k-mesh for the optics, 211 bands, k·p interpolation between the k-points): 3.0 min on 4 vCPUs (AMD EPYC)."]}}